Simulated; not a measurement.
{"title": "Ti dissolved in OsAl", "series": ["Guests in OsAl, on the Al site", "Guests in OsAl, on the Os site", "Ti in intermetallic compounds, on a host atom's site"], "method": "Plane-wave PAW DFT in our DFT code, in a neutral periodic cell of the ideal crystal, of fixed size, at 0 K, with no zero-point energy or spin–orbit coupling. The learned potential PET-MAD-S 1.6 proposed starting structures, and gives none of the values. r²SCAN relaxed them with quicker settings: a 2×2×2 k-mesh, a smearing of 0.2 eV, coarser grids, larger cores for a host's late metals, and plane waves that fade out around 390 eV. r²SCAN's energies are single points at those structures, on a 5×5×5 mesh (interpolated from a coarser one) with that cutoff at 570 eV and a search for lower electronic and magnetic states, and are extrapolated from a smearing of 0.1 eV to none. PBEsol, RPBE and optB86b-vdW gave single points on the coarse mesh, with spin only where r²SCAN has moments and with those structures stretched to each one's own lattice, and take r²SCAN's correction for the mesh.", "definitions": "A solution energy is that of putting one guest atom in the crystal, and is positive where that costs energy. The guest comes from hexagonal close-packed Ti. A removed host atom goes to a reservoir at either of two limits. Each is where the host meets that pure element (hexagonal close-packed Os; face-centred cubic Al) or, if that comes first, where the other element's vacancies cost nothing. Each method has its own limits, which are named as in r²SCAN. These are outer bounds, which ignore antisites, the host's other compounds and any that the guest would form. A relaxation volume is by how much the defect would swell a free crystal, from the cell's pressure. The strain energy is roughly what that swelling would take off the solution energy, and hasn't been taken off. A route's highest saddle includes the making of any vacancy, and so is its activation energy in equilibrium, along its easiest direction. Routes and sites that aren't listed aren't compared, and may be lower.", "known_errors": "These solution energies haven't been checked against measurements. In compounds, activation energies were on average 51% off the measured ones, and 9 of 10 were too high. That misses our mark for the values. In tests, a final mesh 1.6 times as dense moved 9 solution energies by 0.03 eV on average (0.9% of their size, and 0.06 eV at most). Cells of twice the size moved 15 solution energies by 0.05 eV on average (1.4% of their size, and 0.19 eV at most). VASP in our DFT code's place moved 9 solution energies by 0.01 eV on average (0.3% of their size, and 0.03 eV at most).", "doubts": ["Some of these results are doubtful; see the notes after them."], "host": {"name": "OsAl", "structure": "CsCl type", "space_group": "Pm-3m (221)", "r²SCAN lattice constants, Å": [2.998, 2.998, 2.998], "r²SCAN bulk modulus, GPa": 253, "supercell": "108 sites, at least 12.72 Å from their images", "formation energy, eV per atom": {"r²SCAN": -0.44, "PBEsol": -0.35, "RPBE": -0.36, "optB86b-vdW": -0.37}, "r²SCAN mean Bader charges, e": {"Os": -2.29, "Al": 2.29}, "r²SCAN chemical potentials, in eV from the pure elements'": {"Os-rich": {"Os": 0.0, "Al": -0.89}, "Al-rich": {"Os": -0.89, "Al": 0.0}}}, "sites": {"on the Os site": {"solution energy, eV": {"against pure Os": {"r²SCAN": -0.26, "PBEsol": -0.21, "RPBE": -0.21, "optB86b-vdW": -0.22}, "Os-rich": {"r²SCAN": -0.26, "PBEsol": -0.21, "RPBE": -0.21, "optB86b-vdW": -0.22}, "Al-rich": {"r²SCAN": -1.14, "PBEsol": -0.92, "RPBE": -0.94, "optB86b-vdW": -0.96}}, "agreement": "r²SCAN, PBEsol, RPBE and optB86b-vdW put its value against pure Os from -0.26 to -0.21 eV, a spread of 19% of r²SCAN's value.", "in r²SCAN": {"guest's nearest atoms' distances, Å": {"Al": [2.71, 2.71, 2.71, 2.71, 2.71, 2.71, 2.71, 2.71], "Os": [2.91, 2.91, 2.92, 2.92, 2.92, 2.92]}, "guest's Bader charge, e": 1.26, "guest's Bader volume, Å³": 10.1, "guest's moment, μB": 0.0, "relaxation volume, Å³": 4.4, "those distances in the perfect crystal, Å": {"Al": [2.6, 2.6, 2.6, 2.6, 2.6, 2.6, 2.6, 2.6], "Os": [3.0, 3.0, 3.0, 3.0, 3.0, 3.0]}, "guest's distance from the site, Å": 0.01, "largest move of a host atom, Å": 0.12, "strain energy of the fixed cell, eV": 0.01, "atoms around the guest (x y z from it, Å)": "Al -1.57 -1.56 1.56; Al 1.57 -1.56 1.56; Al -1.57 -1.56 -1.56; Al 1.57 -1.56 -1.56; Al -1.56 1.57 1.56; Al 1.57 1.57 1.56; Al -1.56 1.57 -1.56; Al 1.57 1.57 -1.56; Os 0.00 -2.91 0.00; Os -2.91 0.01 0.00; Os 0.00 0.01 2.92; Os 2.92 0.01 0.00; Os 0.00 0.00 -2.92; Os 0.00 2.92 0.00"}}, "on the Al site": {"solution energy, eV": {"against pure Al": {"r²SCAN": -0.99, "PBEsol": -0.9, "RPBE": -0.85, "optB86b-vdW": -0.93}, "Os-rich": {"r²SCAN": -1.87, "PBEsol": -1.61, "RPBE": -1.58, "optB86b-vdW": -1.67}, "Al-rich": {"r²SCAN": -0.99, "PBEsol": -0.9, "RPBE": -0.85, "optB86b-vdW": -0.93}}, "agreement": "r²SCAN, PBEsol, RPBE and optB86b-vdW put its value against pure Al from -0.99 to -0.85 eV, a spread of 14% of r²SCAN's value.", "in r²SCAN": {"guest's nearest atoms' distances, Å": {"Os": [2.63, 2.63, 2.63, 2.63, 2.63, 2.63, 2.63, 2.63], "Al": [2.99, 2.99, 2.99, 2.99, 2.99, 2.99]}, "guest's Bader charge, e": 1.55, "guest's Bader volume, Å³": 8.2, "guest's moment, μB": 0.0, "relaxation volume, Å³": 2.5, "those distances in the perfect crystal, Å": {"Os": [2.6, 2.6, 2.6, 2.6, 2.6, 2.6, 2.6, 2.6], "Al": [3.0, 3.0, 3.0, 3.0, 3.0, 3.0]}, "guest's distance from the site, Å": 0.0, "largest move of a host atom, Å": 0.03, "strain energy of the fixed cell, eV": 0.0, "atoms around the guest (x y z from it, Å)": "Os -1.52 -1.52 1.52; Os 1.52 -1.52 1.52; Os -1.52 1.52 1.52; Os 1.52 -1.52 -1.52; Os -1.52 -1.52 -1.52; Os 1.52 1.52 -1.52; Os 1.52 1.52 1.52; Os -1.52 1.52 -1.52; Al 2.99 0.00 0.00; Al 0.00 -2.99 0.00; Al 0.00 0.00 2.99; Al 0.00 2.99 0.00; Al -2.99 0.00 0.00; Al 0.00 0.00 -2.99"}}}, "compared": {"Os-rich": {"lowest of these sites": {"r²SCAN": "Al site", "PBEsol": "Al site", "RPBE": "Al site", "optB86b-vdW": "Al site"}, "each route's highest saddle over the guest on its lowest site, eV": {"by Os vacancies": {"r²SCAN": 5.68, "PBEsol": 5.54, "RPBE": 5.17, "optB86b-vdW": 5.4}, "by Al vacancies": {"r²SCAN": 6.8, "PBEsol": 6.7, "RPBE": 6.16, "optB86b-vdW": 6.44}}, "lowest of these routes": {"r²SCAN": "by Os vacancies", "PBEsol": "by Os vacancies", "RPBE": "by Os vacancies", "optB86b-vdW": "by Os vacancies"}}, "Al-rich": {"lowest of these sites": {"r²SCAN": "Os site", "PBEsol": "Os site", "RPBE": "Os site", "optB86b-vdW": "Os site"}, "each route's highest saddle over the guest on its lowest site, or in a pair with a vacancy where that lies lower, eV": {"by Os vacancies": {"PBEsol": 3.44, "RPBE": 3.08, "optB86b-vdW": 3.22}, "by Al vacancies": {"r²SCAN": 7.94, "PBEsol": 7.43, "RPBE": 6.97, "optB86b-vdW": 7.21}}, "such a pair's depth under the lowest site, with its vacancy paid for and with no clusters, eV": {"on Os sites": {"r²SCAN": 0.1, "PBEsol": -0.12, "RPBE": 0.0, "optB86b-vdW": -0.09}}, "lowest of these routes": {"r²SCAN": "by Os vacancies", "PBEsol": "by Os vacancies", "RPBE": "by Os vacancies", "optB86b-vdW": "by Os vacancies"}}}, "notes_on_the_results": {"doubts": ["The route by Os vacancies has doubts, which its own record lists.", "The route by Al vacancies has doubts, which its own record lists."]}, "run_times": ["r²SCAN relaxation of the perfect supercell, in our DFT code (108 atoms): 31 s on 16 vCPUs (AMD EPYC).", "r²SCAN single points at the full cutoff, on the fine mesh with a search for lower electronic states, and on the coarse mesh, in our DFT code, 3 runs (108 atoms): 37 to 77 s each on one H100.", "single points in PBEsol, RPBE, optB86b-vdW, in our DFT code, 3 runs (108 atoms): 10 to 16 s each on one H100.", "relaxations of a reference crystal or molecule in each functional, in our DFT code, 8 runs (1 to 2 atoms): 6 to 20 s each on 8 vCPUs (AMD EPYC).", "a search for single sites' forms with the learned potential PET-MAD-S 1.6, which only proposes structures, 2 runs (108 atoms): 87 to 106 s each on 4 vCPUs (AMD EPYC, Intel Xeon).", "r²SCAN relaxations of one site, in our DFT code, 2 runs (108 atoms): 110 to 131 s each on 8 vCPUs (AMD EPYC 9755)."]}